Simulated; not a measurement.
{"formula": "Ba3CaP2N6", "space_group": "P-3m1", "property": "spin–orbit splittings at the band edges", "method": {"name": "r²SCAN with spin–orbit coupling", "program": "dft", "known_error": "In our tests on 11 semiconductors with no atom heavier than tellurium, r²SCAN's split-off energies were typically 5% under the measured ones (in Carrier and Wei, arXiv:cond-mat/0403409), while its gaps are usually too narrow, and its spin splittings have had only one test against measurement (Sakano et al., arXiv:1205.3005)."}, "notes": ["The bands, and so the gap, were made self-consistent with spin–orbit coupling, with no atom moved.", "The crystal has an inversion, which with time reversal keeps every level twofold, so no band's spins are split."], "values": {"r²SCAN_gap_without_the_coupling_eV": 0.93, "r²SCAN_gap_with_the_coupling_eV": 0.94, "valence_top_at": "Γ", "conduction_bottom_at": "Γ", "valence_spin_splitting_meV": 0, "valence_spin_splitting_coefficient_α_eV_Å": 0, "conduction_spin_splitting_meV": 0, "conduction_spin_splitting_coefficient_α_eV_Å": 0}, "structure": {"cell": {"a": 6.016, "c": 7.091}, "sites": [["Ba", "1a", 0, 0, 0], ["Ba", "2d", "1/3", "2/3", 0.2985], ["Ca", "1b", 0, 0, 0.5], ["P", "2d", "1/3", "2/3", 0.7315], ["N", "6i", 0.182, 0.818, 0.7205]], "relaxed_in": "r²SCAN", "starting_structure": "a calculated one from the Alexandria database"}, "ground_state": {"method": "r²SCAN", "program": "dft", "energy_above_hull_meV_per_atom": 61, "magnetic_order": "none"}, "notes_on_the_results": {"notes": ["Without the coupling, neither edge is a threefold level that lies clear of the other bands, so no split-off energy is given.", "The remaining notes are on the crystal's structure and ground state.", "At its size, the gap in r²SCAN is typically 20 to 40% too narrow, by our tests, and can be under half the real one."]}, "run_times": {"this_property": ["r²SCAN+SOC single point with band energies (12 atoms, 100 k-points, with a search for the band edges over many further k-points): 13 s on 16 vCPUs (AMD EPYC)."]}}